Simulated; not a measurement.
{"formula": "C4H5N3S", "space_group": "P-1", "property": "electric field gradients and quadrupole couplings", "method": {"name": "r²SCAN+rVV10", "program": "dft", "known_error": "In our tests on 74 crystals, 83 quadrupole couplings of various elements lay typically 10% from the measured ones, and within 25% four times in five, though small ones can be far off."}, "notes": ["The gradients are for atoms at rest. Vzz is the tensor's principal value of largest size. A coupling is the size of eQVzz/h, for the isotope's tabulated quadrupole moment Q (Stone, IAEA, INDC(NDS)-0833, 2021). A site's number counts its element's sites in the structure's order.", "Our tests had no ²H, and no ¹⁴N in a molecule. Where water or a CH₃, NH₃ or NH₄ group turns, a measured coupling is an average, and can be far smaller.", "The remaining notes are on the crystal's structure and ground state.", "In a crystal of molecules, the gap in r²SCAN+rVV10 was typically 35 to 45% narrower than by G₀W₀ in our tests."], "caution": "Some of these results are doubtful; see the notes after them.", "structure": {"cell": {"a": 6.462, "b": 6.442, "c": 6.654, "alpha": 80.82, "beta": 80.93, "gamma": 83.18}, "sites": [["C", "2i", 0.0588, 0.1603, 0.1916], ["C", "2i", 0.1883, 0.3194, 0.2481], ["C", "2i", 0.3588, 0.2948, 0.7286], ["C", "2i", 0.4312, 0.015, 0.2544], ["H", "2i", 0.055, 0.1788, 0.0266], ["H", "2i", 0.1002, 0.8329, 0.7267], ["H", "2i", 0.1354, 0.352, 0.4056], ["H", "2i", 0.1777, 0.4672, 0.1431], ["H", "2i", 0.4746, 0.6885, 0.7607], ["N", "2i", 0.3146, 0.4766, 0.7271], ["N", "2i", 0.3828, 0.0914, 0.7319], ["N", "2i", 0.4049, 0.2241, 0.2296], ["S", "2i", 0.1949, 0.9023, 0.2682]], "relaxed_in": "r²SCAN+rVV10", "starting_structure": "a measured one from the Crystallography Open Database"}, "values": {"sites": {"C1": {"Vzz_1e21_V_per_m2": 3.33, "asymmetry": 0.44}, "C2": {"Vzz_1e21_V_per_m2": 3.18, "asymmetry": 0.42}, "C3": {"Vzz_1e21_V_per_m2": -3.01, "asymmetry": 0.2}, "C4": {"Vzz_1e21_V_per_m2": 2.23, "asymmetry": 0.5}, "H1": {"Vzz_1e21_V_per_m2": 2.77, "asymmetry": 0.04, "isotope": "2H", "quadrupole_coupling_size_MHz": 0.191, "highest_NQR_line_MHz": 0.145}, "H2": {"Vzz_1e21_V_per_m2": 2.79, "asymmetry": 0.01, "isotope": "2H", "quadrupole_coupling_size_MHz": 0.193, "highest_NQR_line_MHz": 0.145}, "H3": {"Vzz_1e21_V_per_m2": 2.64, "asymmetry": 0.05, "isotope": "2H", "quadrupole_coupling_size_MHz": 0.183, "highest_NQR_line_MHz": 0.139}, "H4": {"Vzz_1e21_V_per_m2": 2.71, "asymmetry": 0.05, "isotope": "2H", "quadrupole_coupling_size_MHz": 0.187, "highest_NQR_line_MHz": 0.143}, "H5": {"Vzz_1e21_V_per_m2": 2.82, "asymmetry": 0.19, "isotope": "2H", "quadrupole_coupling_size_MHz": 0.195, "highest_NQR_line_MHz": 0.156}, "N1": {"Vzz_1e21_V_per_m2": -4.29, "asymmetry": 0.36, "Vzz_axis": "towards a neighbouring C", "isotope": "14N", "quadrupole_coupling_size_MHz": 2.12, "highest_NQR_line_MHz": 1.78}, "N2": {"Vzz_1e21_V_per_m2": 7.03, "asymmetry": 0.21, "Vzz_axis": "at 28° to its shortest bond (to C)", "isotope": "14N", "quadrupole_coupling_size_MHz": 3.48, "highest_NQR_line_MHz": 2.79}, "N3": {"Vzz_1e21_V_per_m2": -7.0, "asymmetry": 0.39, "Vzz_axis": "at 83° to the line to its nearest atom, an H", "isotope": "14N", "quadrupole_coupling_size_MHz": 3.46, "highest_NQR_line_MHz": 2.93}, "S": {"Vzz_1e21_V_per_m2": -22.0, "asymmetry": 0.8, "isotope": "33S", "quadrupole_coupling_size_MHz": 37.0, "highest_NQR_line_MHz": 20.4}}}, "ground_state": {"method": "r²SCAN+rVV10", "program": "dft", "energy_above_hull_meV_per_atom": 209, "magnetic_order": "none"}, "notes_on_the_results": {"notes": ["By Löwdin's projections, N1's p orbital along the axis of Vzz holds 1.44 electrons, and the two across it 1.22 each on average; N2's p orbital along the axis of Vzz holds 1.11 electrons, and the two across it 1.47 each on average; N3's p orbital along the axis of Vzz holds 1.57 electrons, and the two across it 1.23 each on average. These counts move charge from anions to cations, so they compare only between sites with like neighbours, and to about 0.03 electron. In our tests such counts followed large changes of a gradient, but not always those of about 10%.", "Where the asymmetry is near 1, Vzz's sign and axis say little.", "The remaining notes are on the crystal's structure and ground state.", "Learned potentials relaxed some other structures of this formula and put them higher, and DFT didn't calculate them, so one may still be lower."]}, "run_times": {"this_property": ["r²SCAN+rVV10 single point with electric field gradients (26 atoms, 168 k-points): 12 s on 16 vCPUs (AMD EPYC).", "r²SCAN+rVV10 single point (26 atoms, 168 k-points): 11 s on 16 vCPUs (AMD EPYC).", "Together these used 6.1 vCPU-minutes."]}}